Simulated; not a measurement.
{"formula": "Ag2TeS3", "space_group": "Cc", "property": "point defect", "of": {"defect": "Cl on S's site", "site": ["S", "4a", 0.2598, 0.4601, 0.6801]}, "method": {"name": "HSE06 supercell at one k-point, with the atoms held where r²SCAN left them after a search in PBEsol, and corrected for its size", "program": "VASP 6.6.1, with our DFT code for the band gap and the permittivities, and pydefect 0.10.1 for the correction"}, "notes": ["Only the nearest neighbours are listed, so longer bonds may be left out.", "The remaining notes are on the crystal's structure and ground state.", "r²SCAN puts Cu's and Ag's filled d levels too high, so such a compound's gap is typically 0.6 to 1.1 eV too narrow, and can close."], "caution": "Some of these results are doubtful; see the notes after them.", "values": {"host_band_gap_eV": 2.27, "stable_charges": [1, 0, -1], "transition_levels": [{"charges": "+1/0", "above_valence_band_eV": 1.16, "below_conduction_band_eV": 1.11}, {"charges": "0/-1", "above_valence_band_eV": 1.22, "below_conduction_band_eV": 1.05}]}, "structure": {"cell": {"a": 6.832, "b": 11.562, "c": 7.987, "beta": 115.79}, "sites": [["Ag", "4a", 0, 0.0499, 0], ["Ag", "4a", 0.004, 0.2808, 0.455], ["Te", "4a", 0.0149, 0.3954, 0.9857], ["S", "4a", 0.2308, 0.2287, 0.1007], ["S", "4a", 0.2598, 0.4601, 0.6801], ["S", "4a", 0.281, 0.128, 0.6375]], "relaxed_in": "r²SCAN", "starting_structure": "a measured one from the Crystallography Open Database"}, "ground_state": {"method": "r²SCAN", "program": "our DFT code", "energy_above_hull_meV_per_atom": 0, "magnetic_order": "none"}, "notes_on_the_results": {"notes": ["Charges from +1 to −1 were calculated, in a supercell of 48 atoms whose images lie 11.4 Å apart. There, at one mean-value k-point, away from Γ, VASP relaxed 13 defect structures with PBEsol, and then, with r²SCAN, the best at each charge that the defect held. A relaxation stops, often at its first step in the second functional, once it is predicted to gain under 4 meV more in the first or 8 meV in the second, and that gain is counted. One that runs out of steps may have up to 50 meV left. The size correction (after Kumagai and Oba) uses a static permittivity of 10.0 to 14.6 by axis. Of three sites it is on the one that is lowest at a charge of +1, by 0.18 and 0.29 eV in PBEsol. Its other charges were started only there, and on another site its levels may differ.", "VASP then ran HSE06 on four of the defect's structures and on the perfect cell, with the atoms held. Those are the states that were stable in r²SCAN or might become so, and the hybrid hasn't tested any other charge. The valence-band top is the perfect cell's highest level, moved by r²SCAN's step from its k-point to the true top, and the gap of 2.3 eV is HSE06's by our DFT code. These values leave out spin–orbit coupling, which narrows the ground state's gap by 0.04 eV.", "As the Fermi level rises through the gap, the defect's charge goes from +1 to 0, then −1. (+1/0) lies 1.16 eV above the valence-band top and 1.11 eV below the conduction-band bottom. (0/−1) lies 1.22 eV above the valence-band top and 1.05 eV below the conduction-band bottom.", "Counting from the valence-band top, the study from r²SCAN's energies, in the same gap, has (+1/0) at 1.09 eV; (0/−1) at 1.24 eV.", "At a charge of +1, it has 1 Te at 2.66 Å and 2 Ag at 2.79 to 3.04 Å, where S had 1 Te at 2.40 Å and 3 Ag at 2.58 to 2.80 Å (of which 1 Ag is now 3.36 Å away). At a charge of 0, with one unpaired electron and 63% of the atoms' spin on two Te, it has 3 Ag at 2.69 to 2.91 Å and 1 Te at 3.04 Å, where S had 1 Te at 2.40 Å and 3 Ag at 2.58 to 2.80 Å (of which 1 Ag is now 3.38 Å away), and lies 0.4 Å off the site. At a charge of −1, it has 3 Ag at 2.69 to 2.84 Å and 1 Te at 3.12 Å, where S had 1 Te at 2.40 Å and 3 Ag at 2.58 to 2.80 Å (of which 1 Ag is now 3.42 Å away), and lies 0.6 Å off the site.", "The charge 0 is stable by only 0.03 eV, which is within this method's error, so it may not be stable at all."], "on_the_method": {"known_error": "Twenty donors' levels were 0.13 eV from measured ones on average, but the eight deeper than 0.1 eV were 0.3 off and the worst 1.2."}}, "run_times": {"this_property": ["Our DFT code, r²SCAN single point (12 atoms, 36 k-points): 12 s on 4 vCPUs (Intel Xeon).", "Our DFT code, HSE06 single point with band energies (12 atoms, 36 k-points, bands at 3 k-points): 1.9 min on 16 vCPUs (Intel Xeon).", "Our DFT code, r²SCAN single point with band energies (12 atoms, 84 k-points, bands at 4 k-points): 25 s on 4 vCPUs (Intel Xeon).", "Our DFT code, r²SCAN DFPT Γ-point phonons, permittivity and Born charges with their ground state (12 atoms, 63 k-points, further k-points of its own for the field's response): 84 s on 16 vCPUs (AMD EPYC).", "pydefect, finite-size charge corrections, 19 runs: 2 to 3 s each on 4 vCPUs (AMD EPYC), summing to 53 s.", "Its runs, timed or not, include those on the perfect crystal, and the semilocal search for the defect's structures."]}}